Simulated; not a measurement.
{"formula": "Mg5VCl12", "space_group": "C2/m", "property": "relaxed structure and formation energy", "method": {"name": "r²SCAN+U+rVV10 (U = 1 eV on V)", "program": "dft", "known_error": "On oxides and halides with a U in our tests, it missed measured formation enthalpies by 0.03 eV per atom and volumes by 2% on average. Its competing phases and elements may have used any of our builds. Put on one zero, their energies agreed within 0.13 meV per atom in nine of ten, but about one magnetic run in fifty ended in another state."}, "notes": ["A learned potential took the relaxation's first steps, and DFT finished it. No distortion of lower symmetry was looked for, except any that an order of spins or orbitals brings, so the crystal may be unstable against one.", "The hull is built from a list of measured and predicted phases of these elements, in the same method. Most of those were relaxed by a learned potential and then loosely by DFT, which in a few left the potential's cell as it was.", "The energies of the metals with a U, and of O₂, F₂ and Cl₂, each have a shift that is fitted to measured formation enthalpies.", "A label such as Mg1 counts that element's sites, in the structure's order.", "The formation energy is relative to hcp Mg, V's fitted energy and Cl₂'s fitted energy.", "Our list of phases has no other structure of this formula, so none was compared.", "In our tests on five chlorides and bromides, the gap in r²SCAN with a U was up to 1.5 eV too narrow.", "r²SCAN+U+rVV10 can choose the wrong magnetic order, or give one to a crystal that really has none."], "values": {"formation_energy_eV_per_atom": -2.066, "energy_above_hull_meV_per_atom": 0, "band_gap_eV": 3.61, "density_g_per_cm3": 2.5, "volume_Å3_per_atom": 22.04, "magnetic_order": "antiferromagnetic", "kind_of_order_is_decided_in_this_method": true, "net_moment_μB_per_formula_unit": 0.0, "dimensions_of_bonding": 2, "is_polar": false, "nearest_neighbours_Å": {"Mg–Cl": 2.5, "V–Cl": 2.5}, "neighbours": {"Mg1, Mg2 and Mg3": "6 Cl at 2.50 Å [MgCl₆ octahedron]", "V": "6 Cl at 2.50 Å [VCl₆ octahedron]", "Cl1 and Cl3": "1 V at 2.50 Å and 2 Mg at 2.50 Å", "Cl2 and Cl4": "3 Mg at 2.50 Å"}, "shortest_distances_of_other_pairs_Å": {"Mg–Mg": 3.62, "Mg–V": 3.62}, "lowest_mixture_of_other_formulas": [{"formula": "MgCl2", "space_group": "R-3m", "share_of_atoms": 0.833, "formation_energy_eV_per_atom": -2.155, "structure_is_from": "the Materials Project"}, {"formula": "VCl2", "space_group": "P-3m1", "share_of_atoms": 0.167, "formation_energy_eV_per_atom": -1.623, "structure_is_from": "the Materials Project"}], "energy_above_that_mixture_meV_per_atom": 0}, "structure": {"cell": {"a": 6.27, "b": 10.861, "c": 11.837, "beta": 100.17}, "sites": [["Mg", "2a", 0, 0, 0], ["Mg", "4g", 0, 0.3334, 0], ["Mg", "4h", 0, 0.1667, 0.5], ["V", "2d", 0, 0.5, 0.5], ["Cl", "4i", 0.206, 0, 0.6175], ["Cl", "4i", 0.3725, 0, 0.1175], ["Cl", "8j", 0.2057, 0.3334, 0.6175], ["Cl", "8j", 0.1275, 0.1667, 0.8825]], "relaxed_in": "r²SCAN+U+rVV10 (U = 1 eV on V)", "before_relaxation": {"source": "a calculated one from the Alexandria database", "space_group": "C2/m", "cell": {"a": 6.34, "b": 10.985, "c": 13.232, "beta": 90.06}, "sites": [["Mg", "2a", 0, 0, 0], ["Mg", "4g", 0, 0.3333, 0], ["Mg", "4h", 0, 0.1667, 0.5], ["V", "2d", 0, 0.5, 0.5], ["Cl", "4i", 0.1704, 0, 0.6031], ["Cl", "4i", 0.3335, 0, 0.104], ["Cl", "8j", 0.165, 0.3352, 0.6032], ["Cl", "8j", 0.1665, 0.1667, 0.8959]]}}, "notes_on_the_results": {"notes": ["The lowest orders that were compared lie within 1 meV per magnetic atom of each other, so in this method the crystal would order only below about 10 K, if at all, unless other pairs of spins couple more strongly.", "Through their 6 Cl, Mg1 and Mg2 each share edges with 6 Mg. Through its 6 Cl, Mg3 shares edges with 3 Mg and 3 V. Through its 6 Cl, V shares edges with 6 Mg.", "The strongest bonds, judged by their lengths, form layers, and the shortest contact between those is Cl–Cl at 3.73 Å.", "Occupations of the d shells' natural orbitals, out of 1 for each spin, with U = 1 eV on V: V, majority 0.99 × 3, 0.16 × 2 and minority 0.13 × 2, 0.03 × 3.", "Whether the band gap is direct is left open, since the calculated cell, of 36 atoms, is nearly 6 copies of a smaller one, whose bands it folds together."]}, "run_times": {"relaxation_and_ground_state": ["The learned potential PET-OMat, first guess at the structure, which DFT may not use (18 atoms): 11 s on 4 vCPUs (Intel Xeon).", "r²SCAN+U+rVV10 single point, 17 runs (spin-polarised): from 4 s (18 atoms, 32 k-points, light settings) to 44 s (36 atoms, 54 k-points, light settings) on 16 vCPUs, summing to 3.4 min.", "r²SCAN+U+rVV10 single point (18 atoms, 32 k-points, light settings): 12 s on 4 vCPUs (Intel Xeon).", "r²SCAN+U+rVV10 relaxation, 6 runs (spin-polarised): from 13 s (18 atoms, 108 k-points, 2 steps) to 49 s (36 atoms, 64 k-points, 2 steps) on 16 vCPUs, summing to 2.6 min.", "r²SCAN+U+rVV10 single point with band energies, 2 runs (36 atoms, 64 k-points, spin-polarised): 67 s (bands at 85 k-points) and 74 s (bands at 76 k-points) on 16 vCPUs (AMD EPYC).", "Together these used 2.3 vCPU-hours."]}}